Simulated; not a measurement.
{"formula": "Rb3AuBi2", "space_group": "C2/c", "property": "Mössbauer parameters", "of": {"nucleus": "197Au"}, "method": {"name": "r²SCAN+rVV10", "program": "dft", "known_error": "Those of linear gold(I) were 11 to 38% too small, and those of square-planar gold(III) up to 1.9 mm/s off, most of all where the measured one is near zero."}, "notes": ["Spin–orbit coupling is left out, which can move the gradients at and beside Au and Bi. In our tests it moved some heavy elements' by next to nothing, and Bi's in Bi₂Se₃ by over half.", "The line was fitted to shifts from −1.47 to +2.45 mm/s, so one outside that range may be further off.", "The remaining notes are on the crystal's structure and ground state.", "With spin–orbit coupling a gap in r²SCAN+rVV10 is usually too narrow, so it needn't be nearer the real one than the gap without."], "caution": "The crystal's structure or ground state is in some doubt; see the notes after the results.", "structure": {"cell": {"a": 11.926, "b": 7.205, "c": 12.057, "beta": 114.98}, "sites": [["Rb", "4e", 0, 0.1932, 0.25], ["Rb", "8f", 0.1981, 0.0926, 0.0735], ["Au", "4e", 0, 0.6745, 0.25], ["Bi", "8f", 0.1031, 0.3745, 0.5871]], "relaxed_in": "r²SCAN+rVV10", "starting_structure": "a calculated one from the Alexandria database"}, "values": {"sites": {"Au": {"isomer_shift_mm_per_s": null, "quadrupole_splitting_mm_per_s": -5.26, "Vzz_1e21_V_per_m2": -49.1, "asymmetry": 0.24, "Vzz_axis": "towards a neighbouring Bi"}}}, "ground_state": {"method": "r²SCAN+rVV10", "program": "dft", "energy_above_hull_meV_per_atom": 38, "magnetic_order": "none"}, "notes_on_the_results": {"notes": ["The parameters are for atoms at rest. Velocities are for the γ ray of 77.3 keV. The splitting has the sign of eQVzz, for the ground level's tabulated quadrupole moment Q of +547 mb (Stone, IAEA, INDC(NDS)-0833, 2021).", "At Au the isomer shift comes out as +4.77 mm/s.", "By Löwdin's projections in the DFT code, Au's d orbitals hold 9.80 electrons, and dxy + dx²−y² − (dxz + dyz)/2 − dz² is +0.14, with z along the axis of Vzz. These counts move charge from anions to cations, so they compare only between sites with like neighbours, and to about 0.03 electron. A positive imbalance makes Vzz more positive, but uneven p orbitals, which aren't counted, often outweigh it.", "The isomer shift is against a source in Pt, from the density at the nucleus by a straight line that is fitted to the measured shifts of 12 sites. It misses those by nearly a fifth of their range, so the shift isn't given as a value.", "The remaining notes are on the crystal's structure and ground state.", "Spin–orbit coupling narrows the gap in r²SCAN+rVV10 little, if at all. In our tests on such compounds of Pb, Bi or Po, that gap was typically 20 to 30% narrower than HSE06's, which may itself be too wide."]}, "run_times": {"this_property": ["r²SCAN+rVV10 single point with electric field gradients (12 atoms, 96 k-points): 31 s on 4 vCPUs (Intel Xeon).", "r²SCAN+rVV10 single point (12 atoms, 96 k-points): 20 s on 16 vCPUs (Intel Xeon).", "Together these used 7.4 vCPU-minutes."]}}